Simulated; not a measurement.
{"formula": "La2FeN3", "space_group": "Immm", "property": "refractive index and optical absorption", "method": {"name": "r²SCAN by independent particles, moved to HSE06's gap, without excitons, local fields, phonons or spin–orbit coupling", "program": "dft", "known_error": "We have no test on magnets, and in our tests on 54 other crystals with direct gaps over 1.2 eV, it missed the refractive index measured below the gap by 3% on average."}, "notes": ["In a magnet one shift for all transitions is crude, and those within an ion's own shell, which colour many such crystals, are missing. r²SCAN misplaces the f levels of La, so the transitions from or to them are unreliable.", "HSE06 can open a false gap in a magnetic chalcogenide, pnictide or intermetallic compound of V, Cr, Fe, Co or Ni that is really a metal, or make a real gap far too wide: in one of our tests three times the measured one.", "The onsets share the error of HSE06's gap. In our tests on 44 magnetic insulators of 3d metals, HSE06 missed the measured gap, mostly an edge of absorption, by 0.7 eV on average, and was usually too wide.", "The remaining notes are on the crystal's structure and ground state.", "r²SCAN can choose the wrong magnetic order, or give one to a crystal that really has none."], "caution": "The crystal's structure or ground state is in some doubt; see the notes after the results.", "structure": {"cell": {"a": 3.696, "b": 3.811, "c": 12.719}, "sites": [["La", "4i", 0, 0, 0.3531], ["Fe", "2a", 0, 0, 0], ["N", "2d", 0.5, 0, 0.5], ["N", "4i", 0, 0, 0.1555]], "relaxed_in": "r²SCAN", "starting_structure": "a calculated one, made by putting other elements into a structure from the Materials Project or the Crystallography Open Database and relaxing it with the learned potential PET-OMat"}, "values": {"refractive_index_at_long_wavelengths": 3.39, "electronic_permittivity": 11.5, "refractive_index_at_589_nm": 4.26, "refractive_index_at_589_nm_by_polarisation": {"along a": 2.74, "along b": 5.31, "along c": 4.35}, "birefringence_at_long_wavelengths": 0.273, "birefringence_at_589_nm": 2.576, "abbe_number": null, "onset_of_direct_absorption_at_1_per_μm_eV": 1.21, "onset_above_band_gap_eV": 0.35, "onset_of_direct_absorption_at_10_per_μm_eV": 1.54, "direct_absorption_at_589_nm_per_μm": 29, "efficiency_of_an_ideal_solar_cell_0.5_μm_thick_by_direct_absorption_percent": 20.7}, "ground_state": {"method": "r²SCAN", "program": "dft", "energy_above_hull_meV_per_atom": 0, "magnetic_order": "antiferromagnetic"}, "notes_on_the_results": {"notes": ["Every transition is moved up by 0.48 eV, which makes the least direct gap 1.13 eV, as in HSE06. The band gap in HSE06 is 0.86 eV, and without phonons nothing is absorbed between the two.", "The transition across r²SCAN's least direct gap is weak: its Kane energy 2|p|²/m is 0.34 eV, as a mean over polarisations (0.00 along a, 0.00 along b and 1.0 along c). The first transition at that point whose mean Kane energy is 1 eV or more lies 0.45 eV higher.", "Some polarisation reaches 1 per μm at 1.15 eV, and at 1.55 eV all of them do, a spread of 0.40 eV. By axis, it is first reached at 1.42 eV along a, 1.55 eV along b and 1.15 eV along c.", "Up to 8 eV, the mean ε₂, smoothed, has peaks of 13 at 2.3 eV and 7.9 at 5.9 eV.", "Light of 589 nm lies above the direct gap, so the index there is the real part of a complex one, which we haven't tested and which can change fast with the wavelength. The mean index doesn't rise from 656 nm to 486, where it is 3.90 and 3.02, so it has no Abbe number.", "Sunlight (AM1.5G) offers 52.1 mA/cm² above the band gap of 0.86 eV, of which a film 500 nm thick on a mirror, with no reflection at its front, absorbs 39.6 by direct transitions. With only the radiative loss of a perfect absorber with that gap, a film's efficiency would be 20.7%.", "The remaining notes are on the crystal's structure and ground state.", "Without a U, the gap in r²SCAN of a compound with moments on an open d shell can be several times too narrow."]}, "run_times": {"this_property": ["HSE06 single point with band energies (12 atoms, 36 k-points, bands at 5 k-points, spin-polarised): 31 s on 16 vCPUs (AMD EPYC).", "PBEsol+U single point, 2 runs (12 atoms, 20 k-points, spin-polarised): 7 s each on 4 vCPUs (AMD EPYC).", "PBEsol+U search for the lowest filling of the orbitals (12 atoms, 20 k-points, spin-polarised, light settings): 18 s on 4 vCPUs (AMD EPYC).", "HSE06 single point with band energies (12 atoms, 36 k-points, bands at 5 k-points, spin-polarised): 3.2 min on 16 vCPUs (AMD EPYC).", "r²SCAN single point with independent-particle optics, 2 runs (12 atoms, 200 k-points, spin-polarised): 28 s (1 k-point for the optics, 75 empty bands) and 7.0 min (97 empty bands) on 16 vCPUs (AMD EPYC).", "Together these used 3.0 vCPU-hours."]}}